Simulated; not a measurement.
{"molecule": "GeBr3I", "what": "The cross section and rate for the ionisation of tribromoiodogermane by electrons, with its polarisability, in the gas", "formula": "Br3GeI", "about": "Each species is calculated as one molecule in vacuum, in its lowest form found. Molecules are chosen to fill series, and some have never been made.", "series": ["The ions of MBr3I, in the gas", "The ions of GeIX3, in the gas", "The ions of GeBr3X, in the gas", "The ions of GeBrₙI, in the gas", "The ions of GeBr₄₋ₙIₙ, in the gas"], "method": {"structure": "The lowest form found of the neutral, a singlet, from starts that the learned potential OrbMol-v2 proposed. It was relaxed in ωB97X-D3(BJ), in PySCF.", "cross_section": "The binary-encounter-Bethe (BEB) model of Kim and Rudd (Phys. Rev. A 50, 3954), a formula with no fitted constant, on the binding and kinetic energies of Hartree–Fock orbitals from PySCF 2.15.1. Those are in def2-TZVP. The level with the largest share (92%) of the orbital that ωB97X-D3(BJ)'s ion lacks is moved to ωB97M-V's vertical ionisation energy, as is any that lies above that, and the others keep Hartree–Fock's energies, which are often too deep. The rates depend strongly on those levels, so they're rougher than the peak. It's the total over all the ions that a collision gives, but leaves out excitation followed by autoionisation. Orbitals of like energies are listed together. Atoms beyond Ne have that basis uncontracted, and SBKJC core potentials, after Huo and Kim (Chem. Phys. Lett. 319, 576). Ionisation from those cores is left out.", "on_G₀W₀'s_levels": "The same sum, on ωB97X-D3(BJ)'s orbitals in that basis, with their binding energies from PySCF's G₀W₀ (density-fitted, by analytic continuation), and with no level moved. Each estimates a band of the photoelectron spectrum, without spin–orbit coupling, though beyond about 20 eV a real band often breaks up into satellites. Levels that DFT puts deeper than 40 eV only keep DFT's energies, and are marked so. A level's make-up is Löwdin's, in the free atoms' orbitals.", "dipole_and_polarisability": "ωB97M-V without its VV10 term, in PySCF, with all electrons in x2c-TZVPPall and diffuse functions. The polarisability is the electronic part alone, from the dipole in small static fields."}, "checks_against_measurements": ["On 13 measured peak cross sections of main-group molecules (etchants, CO2 and halides of Si, Ga, Ge and Sn), BEB on Hartree–Fock's levels is off by a mean of 1.54 Å² (20.6%), and it misses the limits that were set beforehand (20% in values, 50% in their differences, and 85% of those with the right sign). Its mean signed error is -9.8%, and its largest is 3.71 Å². Its differences between related molecules are 38% off, and 10 of the 11 that are clearly not zero have the right sign. On those 13, BEB on G₀W₀'s levels is off by 22.7%, and misses the limits too. On 7 more (alcohols, oxides of nitrogen and C2H2), which are too few to judge, the two are off by 12.5% and 20.6%, or 16.1% and 19.5% with a rough value for SiMe4.", "The rates, and the cross sections away from the peak, aren't checked.", "On 240 measured photoelectron bands up to 20 eV, of 50 small closed-shell molecules with no metal (matched in order), G₀W₀ is off by a mean of 0.24 eV (1.6%) and at most 1.0 eV, which passes the limit of 3% that was set beforehand. On 58 measured first bands of closed shells, many with heavy atoms, G₀W₀ is off by a mean of 0.15 eV (1.3%) and at most 0.5 eV, which passes the limit of 3% that was set beforehand. Radicals' aren't checked.", "On 16 measured polarisabilities (of hydrides, halides, three metallocenes and OsO4), ωB97M-V is off by a mean of 0.31 Å³ (3.6%), which passes the limit of 6% that was set beforehand, as do its trends. It had no case like this one, so this counts as unchecked."], "vertical_ionisation_energy_eV": {"ωB97M-V": 10.01, "PBE0-D3(BJ)": 9.79, "r²SCAN-D4": 9.58, "B2GP-PLYP-D3(BJ)": 9.99, "CCSD(T)": 10.03}, "Hartree–Fock_orbitals_[binding_eV,kinetic_eV,electrons]": [[10.8, 14.6, 4, "moved to the ionisation energy"], [11.6, 18.4, 4], [11.9, 18.5, 4], [12.4, 17.0, 4], [14.0, 14.1, 2], [14.4, 16.0, 4], [19.0, 13.5, 2], [25.3, 10.1, 2], [28.5, 13.4, 4], [29.6, 11.0, 2]], "BEB_cross_section_Å²": {"12 eV": 0.913, "15 eV": 4.12, "20 eV": 9.29, "30 eV": 15.2, "50 eV": 19.1, "70 eV": 19.1, "100 eV": 17.8, "200 eV": 13.1, "500 eV": 7.28, "1000 eV": 4.31}, "its_peak": {"eV": 60, "Å²": 19.3}, "BEB_rate_coefficient_for_Maxwellian_electrons_m³_per_s": {"kT = 2 eV": {"value": 6.2e-16, "with_the_methods'_highest_and_lowest_ionisation_energies": [6.1e-16, 7.3e-16]}, "kT = 3 eV": {"value": 5.1e-15, "with_the_methods'_highest_and_lowest_ionisation_energies": [5.1e-15, 5.7e-15]}, "kT = 5 eV": {"value": 3.2e-14, "with_the_methods'_highest_and_lowest_ionisation_energies": [3.2e-14, 3.5e-14]}, "kT = 10 eV": {"value": 1.6e-13, "with_the_methods'_highest_and_lowest_ionisation_energies": [1.6e-13, 1.6e-13]}}, "on_G₀W₀'s_levels": {"G₀W₀_levels_[binding_eV,kinetic_eV,electrons,make-up]": [[10.3, 15.3, 4, "77% I 5p, 22% Br 4p"], [11.0, 18.6, 4, "86% Br 4p"], [11.2, 18.3, 4, "89% Br 4p"], [11.7, 17.0, 4, "94% Br 4p"], [13.2, 14.0, 2, "39% Br 4p, 29% I 5p"], [13.5, 16.0, 4, "68% Br 4p, 22% Ge 4p"], [17.6, 13.7, 2, "34% Br 4p, 33% Ge 4s"], [22.0, 10.4, 2, "78% I 5s"], [24.5, 13.6, 4, "88% Br 4s"], [25.4, 10.9, 2, "73% Br 4s"]], "BEB_cross_section_Å²": {"12 eV": 1.17, "15 eV": 4.95, "20 eV": 10.5, "30 eV": 17.0, "50 eV": 20.9, "70 eV": 20.9, "100 eV": 19.2, "200 eV": 14.1, "500 eV": 7.78, "1000 eV": 4.59}, "its_peak": {"eV": 58, "Å²": 21.1}, "BEB_rate_coefficient_for_Maxwellian_electrons_m³_per_s": {"kT = 2 eV": 7.1e-16, "kT = 3 eV": 5.9e-15, "kT = 5 eV": 3.7e-14, "kT = 10 eV": 1.7e-13}, "agreement": "Its first level, at 10.34 eV, is 1% above ωB97M-V's vertical ionisation energy without its spin–orbit shift. Its peak is 9% above that on Hartree–Fock's levels, and its rate at kT = 3 eV is 15% above theirs."}, "in_ωB97M-V": {"dipole_moment_D": 0.63, "mean_polarisability_Å³": 19.4}, "atoms_in_ωB97X-D3(BJ)_Å": "Ge 0.000 0.000 0.000; Br 0.565 -2.194 0.110; Br 0.119 0.672 -2.163; Br 1.488 1.198 1.224; I -2.271 0.334 0.867", "run_times": ["ωB97X-D3(BJ) relaxations of a neutral species, with its vibrations, and its single points in four functionals and with spin–orbit coupling, and its ions at that structure, its Hartree–Fock orbitals and its dipole in small fields, in PySCF (5 atoms): 1,102 s on 8 vCPUs (AMD EPYC).", "ωB97X-D3(BJ) single points of a neutral and its cation, with the neutral's Hartree–Fock orbitals and G0W0 levels, in PySCF (5 atoms): 245 s on 8 vCPUs (AMD EPYC)."]}